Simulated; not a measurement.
{"formula": "Zr2TaC2", "space_group": "C2/c", "property": "relaxed structure and formation energy", "method": {"name": "r²SCAN", "program": "dft", "known_error": "On alloys and other crystals with few anions or none in our tests, it missed measured formation enthalpies by 0.05 eV per atom and volumes by 1.5% on average. Its competing phases and elements may have used any of our builds. Put on one zero, their energies agreed within 0.13 meV per atom in nine of ten, but about one magnetic run in fifty ended in another state."}, "notes": ["A learned potential took the relaxation's first steps, and DFT finished it. No distortion of lower symmetry was looked for, except any that an order of spins or orbitals brings, so the crystal may be unstable against one.", "The values with spin–orbit coupling rest on a further run, with no atom moved. All the others leave it out.", "The hull is built from a list of measured and predicted phases of these elements, in the same method. Most of those were relaxed by a learned potential and then loosely by DFT, which in a few left the potential's cell as it was.", "In our tests the cohesive energies of 22 transition metals missed by 0.4 eV per atom on average, and a compound carries its elements' errors in proportion.", "The states at the Fermi level are averaged over about 0.1 eV.", "A label such as Zr1 counts that element's sites, in the structure's order.", "The formation energy is relative to ω-Zr (lower in r²SCAN than its usual form), bcc Ta and graphite.", "Our list of phases has no other structure of this formula, so none was compared."], "structure": {"cell": {"a": 5.589, "b": 9.951, "c": 5.581, "beta": 107.77}, "sites": [["Zr", "4e", 0, 0.0766, 0.25], ["Zr", "4e", 0, 0.7542, 0.25], ["Ta", "4e", 0, 0.4403, 0.25], ["C", "8f", 0.2377, 0.4188, 0.0005]], "relaxed_in": "r²SCAN", "before_relaxation": {"source": "a calculated one from the Alexandria database", "space_group": "C2/c", "cell": {"a": 5.618, "b": 9.969, "c": 5.607, "beta": 107.86}, "sites": [["Zr", "4e", 0, 0.0763, 0.25], ["Zr", "4e", 0, 0.754, 0.25], ["Ta", "4e", 0, 0.4401, 0.25], ["C", "8f", 0.2375, 0.4188, 0.0011]]}}, "values": {"formation_energy_eV_per_atom": -0.814, "energy_above_hull_meV_per_atom": 48, "cohesive_energy_eV_per_atom": 7.73, "band_gap_eV": 0.0, "states_at_fermi_level_per_eV_per_atom": 0.32, "unenhanced_sommerfeld_coefficient_mJ_per_K2_per_mol_of_atoms": 0.76, "density_g_per_cm3": 8.71, "volume_Å3_per_atom": 14.78, "magnetic_order": "none", "formation_energy_with_spin_orbit_eV_per_atom": -0.814, "band_gap_with_spin_orbit_eV": 0.0, "states_at_fermi_level_with_spin_orbit_per_eV_per_atom": 0.33, "dimensions_of_bonding": 3, "is_polar": false, "nearest_neighbours_Å": {"Ta–C": 2.13, "Zr–C": 2.3}, "neighbours": {"Zr1": "4 C (2 at 2.30 and 2 at 2.31 Å), 5 Ta (2 at 3.11, 2 at 3.30 and 1 at 3.62 Å) and 7 Zr at 3.18 to 3.31 Å", "Zr2": "4 C (2 at 2.35 and 2 at 2.36 Å), 5 Ta (1 at 3.12, 2 at 3.35 and 2 at 3.40 Å) and 7 Zr at 3.21 to 3.31 Å", "Ta": "4 C (2 at 2.13 and 2 at 2.21 Å), 2 Ta at 3.03 Å and 10 Zr at 3.11 to 3.62 Å", "C": "2 Ta at 2.13 and 2.21 Å and 4 Zr at 2.30 to 2.36 Å"}, "lowest_mixture_of_other_formulas": [{"formula": "Zr6C5", "space_group": "C2/m", "share_of_atoms": 0.367, "formation_energy_eV_per_atom": -0.975, "structure_is_from": "Alexandria"}, {"formula": "Zr3C2", "space_group": "Fddd", "share_of_atoms": 0.333, "formation_energy_eV_per_atom": -0.885, "structure_is_from": "OQMD"}, {"formula": "Ta2C", "space_group": "P-3m1", "share_of_atoms": 0.3, "formation_energy_eV_per_atom": -0.698, "structure_is_from": "the Materials Project"}], "energy_above_that_mixture_meV_per_atom": 48}, "notes_on_the_results": {"notes": ["Through its 4 C, Zr1 shares edges with 3 Zr and 2 Ta, and corners with 6 Zr (Zr–C–Zr 89 to 175°) and 4 Ta. Through its 4 C, Zr2 shares edges with 3 Zr and 1 Ta, and corners with 6 Zr (Zr–C–Zr 89 to 175°) and 6 Ta. Through its 4 C, Ta shares edges with 3 Zr and 2 Ta, and corners with 10 Zr.", "No lower state came from starting with parallel spins."]}, "run_times": {"relaxation_and_ground_state": ["The learned potential PET-MAD, first guess at the structure, which DFT may not use (10 atoms): 11 s on 4 vCPUs (AMD EPYC).", "r²SCAN single point, 2 runs (10 atoms): 8 s (240 k-points, light settings) and 11 s (4×4×4 k-mesh, spin-polarised) on 4 vCPUs (AMD EPYC).", "r²SCAN single point, 3 runs (10 atoms): from 8 s (240 k-points, spin-polarised, light settings) to 10 s (600 k-points) on 16 vCPUs (AMD EPYC), summing to 26 s.", "r²SCAN relaxation (10 atoms, 288 k-points, 5 steps): 11 s on 16 vCPUs (AMD EPYC).", "r²SCAN single point with band energies (10 atoms, 288 k-points, bands at 452 k-points): 17 s on 16 vCPUs (AMD EPYC).", "r²SCAN single point with density of states (10 atoms, 135 k-points, 1,080-point k-mesh for the density of states): 10 s on 16 vCPUs (AMD EPYC).", "r²SCAN+SOC single point with density of states (10 atoms, 135 k-points, 1,080-point k-mesh for the density of states): 30 s on 16 vCPUs (AMD EPYC).", "Together these used 27 vCPU-minutes."]}}